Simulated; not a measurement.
{"formula": "C3H8NO5P", "space_group": "P2_1/c", "property": "electric field gradients and quadrupole couplings", "method": {"name": "r²SCAN+rVV10", "program": "dft", "known_error": "In our tests on 74 crystals, 83 quadrupole couplings of various elements lay typically 10% from the measured ones, and within 25% four times in five, though small ones can be far off."}, "notes": ["The gradients are for atoms at rest. Vzz is the tensor's principal value of largest size. A coupling is the size of eQVzz/h, for the isotope's tabulated quadrupole moment Q (Stone, IAEA, INDC(NDS)-0833, 2021). A site's number counts its element's sites in the structure's order.", "Our tests had no ²H, and no ¹⁴N in a molecule. Where water or a CH₃, NH₃ or NH₄ group turns, a measured coupling is an average, and can be far smaller.", "The remaining notes are on the crystal's structure and ground state.", "In a crystal of molecules, the gap in r²SCAN+rVV10 was typically 35 to 45% narrower than by G₀W₀ in our tests."], "caution": "Some of these results are doubtful; see the notes after them.", "values": {"sites": {"C1": {"Vzz_1e21_V_per_m2": 3.64, "asymmetry": 0.67}, "C2": {"Vzz_1e21_V_per_m2": 3.35, "asymmetry": 0.27}, "C3": {"Vzz_1e21_V_per_m2": 3.9, "asymmetry": 0.02}, "H1": {"Vzz_1e21_V_per_m2": 2.61, "asymmetry": 0.08, "isotope": "2H", "quadrupole_coupling_size_MHz": 0.18, "highest_NQR_line_MHz": 0.139}, "H2": {"Vzz_1e21_V_per_m2": 2.72, "asymmetry": 0.08, "isotope": "2H", "quadrupole_coupling_size_MHz": 0.188, "highest_NQR_line_MHz": 0.145}, "H3": {"Vzz_1e21_V_per_m2": 2.13, "asymmetry": 0.1, "isotope": "2H", "quadrupole_coupling_size_MHz": 0.147, "highest_NQR_line_MHz": 0.114}, "H4": {"Vzz_1e21_V_per_m2": 2.67, "asymmetry": 0.08, "isotope": "2H", "quadrupole_coupling_size_MHz": 0.184, "highest_NQR_line_MHz": 0.142}, "H5": {"Vzz_1e21_V_per_m2": 2.34, "asymmetry": 0.08, "isotope": "2H", "quadrupole_coupling_size_MHz": 0.162, "highest_NQR_line_MHz": 0.124}, "H6": {"Vzz_1e21_V_per_m2": 2.67, "asymmetry": 0.09, "isotope": "2H", "quadrupole_coupling_size_MHz": 0.184, "highest_NQR_line_MHz": 0.142}, "H7": {"Vzz_1e21_V_per_m2": 2.37, "asymmetry": 0.09, "isotope": "2H", "quadrupole_coupling_size_MHz": 0.164, "highest_NQR_line_MHz": 0.127}, "H8": {"Vzz_1e21_V_per_m2": 2.52, "asymmetry": 0.14, "isotope": "2H", "quadrupole_coupling_size_MHz": 0.174, "highest_NQR_line_MHz": 0.137}, "P": {"Vzz_1e21_V_per_m2": 3.42, "asymmetry": 0.6}, "O1": {"Vzz_1e21_V_per_m2": -14.4, "asymmetry": 0.08, "isotope": "17O", "quadrupole_coupling_size_MHz": 8.93, "highest_NQR_line_MHz": 2.67}, "O2": {"Vzz_1e21_V_per_m2": 12.5, "asymmetry": 0.19, "isotope": "17O", "quadrupole_coupling_size_MHz": 7.73, "highest_NQR_line_MHz": 2.3}, "O3": {"Vzz_1e21_V_per_m2": 7.73, "asymmetry": 0.32, "isotope": "17O", "quadrupole_coupling_size_MHz": 4.78, "highest_NQR_line_MHz": 1.41}, "O4": {"Vzz_1e21_V_per_m2": 7.57, "asymmetry": 0.31, "isotope": "17O", "quadrupole_coupling_size_MHz": 4.69, "highest_NQR_line_MHz": 1.38}, "O5": {"Vzz_1e21_V_per_m2": 10.7, "asymmetry": 0.87, "isotope": "17O", "quadrupole_coupling_size_MHz": 6.62, "highest_NQR_line_MHz": 1.79}, "N": {"Vzz_1e21_V_per_m2": 3.28, "asymmetry": 0.89, "Vzz_axis": "at 89° to the line to its nearest atom, an H", "isotope": "14N", "quadrupole_coupling_size_MHz": 1.62, "highest_NQR_line_MHz": 1.58}}}, "structure": {"cell": {"a": 8.659, "b": 7.862, "c": 9.648, "beta": 107.09}, "sites": [["C", "4e", 0.0137, 0.1084, 0.3512], ["C", "4e", 0.1171, 0.0384, 0.2625], ["C", "4e", 0.3423, 0.2467, 0.3237], ["H", "4e", 0.0828, 0.0945, 0.1542], ["H", "4e", 0.0982, 0.5987, 0.7515], ["H", "4e", 0.2161, 0.6132, 0.1594], ["H", "4e", 0.2677, 0.1687, 0.8666], ["H", "4e", 0.3189, 0.0232, 0.4396], ["H", "4e", 0.3235, 0.2229, 0.7097], ["H", "4e", 0.3525, 0.5068, 0.7776], ["H", "4e", 0.5044, 0.614, 0.3893], ["P", "4e", 0.4471, 0.7236, 0.5721], ["O", "4e", 0.0685, 0.1745, 0.4696], ["O", "4e", 0.1393, 0.5872, 0.2193], ["O", "4e", 0.3515, 0.6203, 0.0865], ["O", "4e", 0.3951, 0.5543, 0.6162], ["O", "4e", 0.4521, 0.7218, 0.4096], ["N", "4e", 0.2907, 0.0679, 0.3332]], "relaxed_in": "r²SCAN+rVV10", "starting_structure": "a measured one from the Crystallography Open Database"}, "ground_state": {"method": "r²SCAN+rVV10", "program": "dft", "energy_above_hull_meV_per_atom": 156, "magnetic_order": "none"}, "notes_on_the_results": {"notes": ["By Löwdin's projections, N's p orbital along the axis of Vzz holds 1.20 electrons, and the two across it 1.37 each on average. These counts move charge from anions to cations, so they compare only between sites with like neighbours, and to about 0.03 electron. In our tests an imbalance of under 0.2 electron followed the gradient poorly.", "Where the asymmetry is near 1, Vzz's sign and axis say little."]}, "run_times": {"this_property": ["r²SCAN+rVV10 single point with electric field gradients (72 atoms, 60 k-points): 26 s on 16 vCPUs (Intel Xeon).", "r²SCAN+rVV10 single point (72 atoms, 60 k-points): 42 s on 16 vCPUs (Intel Xeon).", "Together these used 18 vCPU-minutes."]}}